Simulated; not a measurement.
{"formula": "KAgNpS3", "space_group": "Cmcm", "property": "effective masses", "method": {"name": "r²SCAN without spin–orbit coupling or phonons, as the bare bands' conductivity masses, averaged over each edge's carriers at 300 K", "program": "The DFT code and BoltzTraP2 26.3.1", "known_error": "We have no test on magnets or on bands as narrow as its electrons', whose masses depend strongly on the functional, and whose real carriers often hop as small polarons."}, "notes": ["A carrier's mass is the harmonic mean over directions.", "The distance to the next band is the least at one k-point, among the states within 0.1 eV of the edge.", "A density-of-states mass is that of one band with both spins which would hold as many carriers.", "The moments are held in their order, which a real crystal may have lost at 300 K. Another order, even of nearly the same energy, can halve or double a heavy mass.", "Values are capped at 50 mₑ. A heavier mass is only rough, and the interpolation's noise can make it far too light.", "In reality an actinide's 5f bands are much changed by spin–orbit coupling and by correlation, which are left out, so the figures for any edge that is made of them are only a rough guide.", "Coordinates of k are in the reciprocal axes of the conventional cell.", "The remaining notes are on the crystal's structure and ground state.", "A partly filled 5f shell has several states in r²SCAN, and a calculation can end in one that is up to 0.1 eV per atom above the lowest, with another gap and another ranking of the magnetic orders.", "The ground state's moments on neptunium are the spins alone, without the orbital moments that spin–orbit coupling brings. The real moments on neptunium, and their order, may be quite different, or they may vanish.", "r²SCAN puts the filled 5f levels of neptunium too high and the empty ones too low, so the real gap may be much wider than r²SCAN's.", "With spin–orbit coupling a gap in r²SCAN is usually too narrow, so it needn't be nearer the real one than the gap without.", "r²SCAN can choose the wrong magnetic order, or give one to a crystal that really has none."], "caution": "Some of these results are doubtful; see the notes after them.", "values": {"electron_mass_mₑ": 4.1, "electron_masses_by_direction_mₑ": {"along c": 2.3, "along a": 3.5, "along b": "over 50"}, "electron_density_of_states_mass_mₑ": 6.4, "effective_density_of_conduction_states_at_300_K_per_cm3": 4.1e+20, "conduction_bottom_at": "near k = (0.43, 1, 0)", "distance_to_the_next_conduction_band_of_its_spin_eV": 0.0, "distance_to_the_conduction_bottom_of_the_other_spin_eV": 0.84, "hole_mass_mₑ": 2.9, "hole_masses_by_direction_mₑ": {"along a": 2.0, "along c": 2.3, "along b": 14}, "hole_density_of_states_mass_mₑ": 4.6, "effective_density_of_valence_states_at_300_K_per_cm3": 2.5e+20, "valence_top_at": "near k = (0.43, 1, 0)", "distance_to_the_next_valence_band_of_its_spin_eV": 0.0, "distance_to_the_valence_top_of_the_other_spin_eV": 0.42}, "structure": {"cell": {"a": 4.104, "b": 14.027, "c": 10.491}, "sites": [["K", "4c", 0, 0.2612, 0.25], ["Ag", "4c", 0, 0.5465, 0.25], ["Np", "4a", 0, 0, 0], ["S", "4c", 0, 0.9382, 0.25], ["S", "8f", 0, 0.3743, 0.5404]], "relaxed_in": "r²SCAN", "starting_structure": "a measured one from the Crystallography Open Database"}, "ground_state": {"method": "r²SCAN", "program": "dft", "energy_above_hull_meV_per_atom": 0, "magnetic_order": "ferromagnetic", "kind_of_order_is_decided_in_this_method": false}, "notes_on_the_results": {"notes": ["Electrons, whose edge lies at a point near k = (0.43, 1, 0): 2.33 mₑ along c, 3.48 along a and 72 along b, with a harmonic mean of 4.11. Their density-of-states mass, that of one band with both spins which would hold as many carriers as all their valleys do, is 6.39 mₑ. At the edge's own wavevector, the next band of its spin lies 0.11 eV higher. Among the states within 0.1 eV of the edge, that vertical distance falls to zero. The other spin's edge lies about 0.84 eV higher.", "HSE06 puts the conduction bottom at zone-boundary point k = (0.5, 0.5, 0), so the electrons' masses may differ from these.", "HSE06 puts the valence top at zone-boundary point k = (0.5, 0.5, 0), so the holes' masses may differ from these.", "The gap of these bands, 0.91 eV, is well under HSE06's, 1.99, so their edges may be other states than the real ones, or have other shapes.", "A check of the slopes at some points suggests that the interpolation makes the holes about 8% too heavy.", "The remaining notes are on the crystal's structure and ground state.", "The magnetic order is undecided, since the lowest states are too close to rank with confidence."]}, "run_times": {"this_property": ["r²SCAN single point with band energies, 7 runs (12 atoms, 144 k-points, spin-polarised): from 2.3 min (bands at 155 k-points) to 3.4 min (bands at 228 k-points) on 16 vCPUs (AMD EPYC), summing to 21 min.", "BoltzTraP2, band interpolation and Boltzmann transport (12 atoms, 14 bands, 648 irreducible k-points): 19 s on 4 vCPUs (Intel Xeon).", "Together these used 5.5 vCPU-hours."]}}